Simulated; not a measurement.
{"formula": "Ce2AcCuN4", "space_group": "Cmcm", "property": "refractive index and optical absorption", "method": {"name": "r²SCAN by independent particles, moved to HSE06's gap, without excitons, local fields, phonons or spin–orbit coupling", "program": "dft", "known_error": "In our tests on 54 crystals with direct gaps over 1.2 eV, it missed the refractive index measured below the gap by 3% on average, while Abbe numbers were about a quarter too high, and absorption near the edge was often only half the measured."}, "notes": ["r²SCAN misplaces the f levels of Ce, so the transitions from or to them are unreliable.", "The onsets share the error of HSE06's gap. In our three tests on gaps that end in an empty f level, HSE06 without spin–orbit coupling lay 0 to 1.1 eV above the measured optical gap.", "Coordinates of k are in the reciprocal axes of the conventional cell.", "The remaining notes are on the crystal's structure and ground state.", "The gap in r²SCAN is typically 20 to 30% too narrow, by our tests."], "values": {"refractive_index_at_long_wavelengths": 3.15, "electronic_permittivity": 9.9, "refractive_index_at_589_nm": 3.84, "refractive_index_at_589_nm_by_polarisation": {"along a": 3.69, "along b": 3.87, "along c": 4.02}, "birefringence_at_long_wavelengths": 0.08, "birefringence_at_589_nm": 0.323, "abbe_number": null, "onset_of_direct_absorption_at_1_per_μm_eV": 1.84, "onset_above_band_gap_eV": 0.04, "onset_of_direct_absorption_at_10_per_μm_eV": 1.99, "direct_absorption_at_589_nm_per_μm": 15, "efficiency_of_an_ideal_solar_cell_0.5_μm_thick_by_direct_absorption_percent": 25.7}, "structure": {"cell": {"a": 3.596, "b": 11.742, "c": 11.725}, "sites": [["Ce", "8f", 0, 0.3674, 0.0572], ["Cu", "4c", 0, 0.8347, 0.25], ["Ac", "4c", 0, 0.1015, 0.25], ["N", "4a", 0, 0, 0], ["N", "4c", 0, 0.4392, 0.25], ["N", "8f", 0, 0.2631, 0.6107]], "relaxed_in": "r²SCAN", "starting_structure": "a calculated one from the Alexandria database"}, "ground_state": {"method": "r²SCAN", "program": "dft", "energy_above_hull_meV_per_atom": 0, "magnetic_order": "none"}, "notes_on_the_results": {"notes": ["Every transition is moved up by 0.56 eV, which makes the least direct gap 1.80 eV, as in HSE06. That is also its band gap.", "The transition across r²SCAN's least direct gap, at a point near k = (0, 0.66, 0), is weak: its Kane energy 2|p|²/m is 0.08 eV, as a mean over polarisations (0.00 along a, 0.00 along b and 0.24 along c). No transition at that point up to 3.0 eV higher has a mean Kane energy of 1 eV.", "Some polarisation reaches 1 per μm at 1.80 eV, and at 1.90 eV all of them do, a spread of 0.09 eV. By axis, it is first reached at 1.89 eV along a, 1.90 eV along b and 1.80 eV along c.", "Up to 9 eV, the mean ε₂, smoothed by 0.1 eV, has peaks of 11 at 3.4 eV and 7.9 at 5.3 eV.", "Light of 589 nm lies above the direct gap, so the index there is the real part of a complex one, which we haven't tested and which can change fast with the wavelength. The mean index doesn't rise from 656 nm to 486, where it is 3.98 and 3.73, so it has no Abbe number.", "Sunlight (AM1.5G) offers 19.6 mA/cm² above the band gap of 1.80 eV, of which a film 500 nm thick on a mirror, with no reflection at its front, absorbs 18.6. With only the radiative loss of a perfect absorber with that gap, a film's efficiency would be 25.7%."]}, "run_times": {"this_property": ["HSE06 single point with band energies (16 atoms, 96 k-points, bands at 4 k-points): 6.9 min on 32 vCPUs (Intel Xeon).", "r²SCAN single point with independent-particle optics, 2 runs (16 atoms, 80 k-points): 53 s (1 k-point for the optics, 94 empty bands) and 11 min (124 empty bands, k·p interpolation between the k-points) on 4 vCPUs (Intel Xeon).", "Together these used 4.5 vCPU-hours."]}}